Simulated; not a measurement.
{"property": "capture of carriers at a defect's level", "host": "Hf₀.₅Zr₀.₅O₂ in hafnia's polar orthorhombic form, with Hf and Zr in alternate (001) planes", "formula": "HfZrO4", "space_group": "Pc", "defect": "Al on a site of Hf next to C on a site of O", "symbol": "Al_Hf–C_O", "level": "(-1/-2)", "lies_on": "site 2 of O's 4 kinds (2 Hf and 1 Zr at a mean 2.11 Å in the crystal)", "method": "Every value is calculated by DFT, and not measured, in our plane-wave PAW DFT code. Each is under its method's name: the screened hybrid HSE06; DD-r²SCAN, which is r²SCAN with a share of 1/ε∞ = 0.205 of unscreened exact exchange; the middle-range hybrid HISS; or plain r²SCAN, whose gap is too narrow. The cell has 144 sites, on r²SCAN's lattice, with one mean-value k-point and smooth cutoffs centred on 510 eV (HSE06 and HISS) and 540 eV (DD-r²SCAN and r²SCAN). Each charge's start came from a search of many sites, shapes and spins in r²SCAN and HSE06, on an earlier build. HSE06 relaxed those starts. To find two states that a downhill path joins, one charge's structure is then given the other charge and relaxed. Each method relaxed both states at those spins, and followed each along the line through the minima, with closed shells kept unpolarised. Lower electronic states were searched for at both minima's structures, and not at the other points. The points take a looser SCF tolerance than the default, which moved a test's energy by under 0.2 meV. Where the carrier leaves its orbital on the defect, the difference of the two curves is extended as a straight line. Levels have Kumagai and Oba's correction (Phys. Rev. B 89, 195205), and count from that method's own band edges. The ions beyond the cell are added, as a second vibration that a point charge displaces, to the relaxation energies, Huang–Rhys factors, light, barriers and cross-sections. Cross-sections follow Alkauskas, Yan and Van de Walle (Phys. Rev. B 90, 075202), on each method's anharmonic curves. All take HSE06's electron–phonon coupling with the bands within 26 meV of the edge, uncorrected for the cell's charge, and a point charge's Sommerfeld factor at HSE06's harmonic mean mass. That analysis is by our own code. There is no spin–orbit coupling, dispersion term, vibrational entropy or narrowing of the gap by vibrations.", "lab_check": {"result": "This kind missed most of the marks that were set before it was compared with measurements. Only its levels passed. The figures are HSE06's, mostly for Si, Ge and GaN, and no gate oxide or silicon nitride was checked.", "levels": "Passed in HSE06 and DD-r²SCAN, and missed in the other two. 55 of 57 were found, and missed by 0.13 eV on average (10% of the gap), and by up to 0.67. DD-r²SCAN's missed by 0.13, HISS's by 0.18 and r²SCAN's by 0.28. Differences within a host missed by 0.14 eV, which is 90% of their mean size, though those over 0.2 eV had the right sign in 93% of pairs. The only three in oxides (Ga₂O₃ and ZnO) were all about 0.4 eV too shallow (34 to 71% of their depth). HSE06's gaps of GaN and AlN are 8% too narrow, and the other hybrids' 5 to 16% too wide. Oxides' gaps may be further off.", "relaxation_energies": "Missed. 20 were too large by 0.17 eV on average (53% of the measured mean), as an offset and not a factor, and the other hybrids' were larger still. In GaN about 0.07 eV of that comes from how the measured ones are defined. Changes within a host were good to 28%, and those over 0.1 eV had the right sign in 96% of pairs. Ten phonon energies were 37% too low, largely as they leave out the ions beyond the cell.", "light": "Missed. All 16 energies were too low, by 0.45 eV on average (17%; DD-r²SCAN's missed by 12% and HISS's by 11%) and by up to 1.3 in ZnO, though changes over 0.2 eV within a host all had the right sign. Ten widths in GaN were within 11% on average, but their order was unreliable.", "cross_sections": "Missed badly. 30 of 44 got a value. The 16 that release under three times their relaxation energy were off by a median factor of 10, and by up to 10⁵. The other 14 were off by a median factor of about 6,000, and by up to 10¹⁰ or more, nearly all too low, as were all 7 at attractive centres.", "barriers": "Missed. The cross-sections' own had a value for only 11, which missed by 0.02 eV on average, or as much as their size. Of the 16 classical barriers on the curves, 8 were under 0.1 eV, and the rest were 0.12 to 2.3 eV. So a high barrier or a small cross-section here doesn't show that the real capture is slow."}, "known_error": "A random sample, of 69 levels of 25 defects, was repeated in HSE06 in a cell about twice as large, at one k-point. In gaps over 2 eV the levels moved by 0.3% of the gap on average, the relaxation energies by 1.5% of their mean and the barriers by 5% of theirs. In narrower gaps those were 1.3%, 7% and 27%, the last mostly in a few cases. Cross-sections typically moved under twofold, but at worst by over 10⁵ (in Ge). By the later, fuller set of those repeats, about one in nine distances between the minima, and one in seven Huang–Rhys factors, moved by 10% or more. Searching 26 crossings in all coordinates changed their barriers by about 20% of their mean, and lowered 5 by over 0.1 eV. In a small cell, VASP's HSE06 repeated 172 sums of the two relaxation energies to 0.3% of their mean in the wider gaps, and to 0.5% in the narrower. In one more it ended in another electronic state, and was 55% higher. A barrier that rests on an extended curve is rough. Searching 61 defects again, with three times the random moves, found a lower state at 7 of their 183 stable charges (4%).", "definitions": "Q is the mass-weighted distance along the straight line from the higher charge's minimum (x = 0) to the lower's (x = 1). A charge's relaxation energy is its energy at the other's structure above its own minimum. Its phonon energy is from the cell's curvature along Q about that minimum, and its Huang–Rhys factor counts the phonons in its relaxation. A barrier on the curves is the least classical energy at which the two states meet, with the carrier at its band's edge. Tunnelling or a crossing off the line can make a real activation energy far lower, and a repulsive centre's field adds to it. Marcus's is (released − λ)²/4λ, for the mean relaxation energy λ, where the two are within twofold. A capture is inverted if it releases more than the final charge's relaxation energy. Light's energies are vertical ones, between the level and that band's edge. They're given where they lie in the gap and both charges keep the carrier on the defect, and don't show that it glows. A width is at half height, for a Gaussian. It takes one vibration along the line for all those in the cell, and so is narrower than they would give wherever soft and stiff ones both take part. A cross-section is for direct capture by many phonons alone, into one final structure, and is the coefficient over √(3kT/m), with the density-of-states mass. It leaves out capture through excited or hydrogen-like states, other vibrations, Auger capture and light, so a real one can be far larger. The carrier is taken to be in its band, though many oxides trap holes by themselves. A host's atom between the sites, with an empty site beside it, has sometimes just swung aside by about 1 Å, with its bonds whole. A small v is a vacancy.", "notes_with_values_in_HSE06_unless_they_name_another_method": ["In this host HSE06 traps a hole with no defect, about 0.35 eV from its band's edge. So a defect binds one only by as much as its level is deeper than that.", "Some of these results are doubtful; see the notes after them."], "band_gap_eV": {"HSE06": 5.62, "DD-r²SCAN": 6.33, "HISS": 6.49, "r²SCAN": 4.47}, "level_above_valence_band_eV": {"HSE06": 3.68, "DD-r²SCAN": 3.86, "HISS": 4.19, "r²SCAN": 2.68}, "distance_between_the_minima_u½Å": {"HSE06": 6.71, "DD-r²SCAN": 6.73, "HISS": 6.77, "r²SCAN": 6.58}, "longest_move_of_an_atom_Å": {"HSE06": 0.69, "DD-r²SCAN": 0.7, "HISS": 0.73, "r²SCAN": 0.66}, "part_of_each_relaxation_energy_from_ions_beyond_the_cell_eV": 0.29, "states": [{"charge": -1, "net_spin_μB": 0, "structure_in_HSE06": "One Al lies 0.42 Å from a 7-fold site of Hf, with 5 O at 1.86 to 2.01 Å and 1 C at 2.13 Å. One C lies 0.63 Å from a 3-fold site of O, with 1 O at 1.52 Å, 1 Al at 2.13 Å, 2 Zr at 2.15 to 2.48 Å and 1 Hf at 2.17 Å. Those two atoms are 2.13 Å apart. Of the host's other atoms, these have drawn apart: O–Hf from 2.14 to 2.91 Å.", "relaxation_energy_eV": {"HSE06": 1.68, "DD-r²SCAN": 1.6, "HISS": 1.63, "r²SCAN": 1.42}, "phonon_energy_meV": {"HSE06": 42, "DD-r²SCAN": 41, "HISS": 43, "r²SCAN": 39}, "Huang_Rhys_factor": {"HSE06": 37.0, "DD-r²SCAN": 36.0, "HISS": 35.0, "r²SCAN": 33.0}}, {"charge": -2, "net_spin_μB": 1, "structure_in_HSE06": "One Al lies 0.49 Å from a 7-fold site of Hf, with 4 O at 1.84 to 2.20 Å and 1 C at 1.98 Å. One C lies on a 3-fold site of O, with 1 Al at 1.98 Å, 1 Hf at 2.16 Å, 1 Zr at 2.17 Å and 2 O at 2.58 to 2.76 Å. Those two atoms are 1.98 Å apart.", "relaxation_is_a_rough_one_from_an_extended_curve_in": "HSE06, DD-r²SCAN, HISS and r²SCAN", "relaxation_energy_eV": {"HSE06": 3.14, "DD-r²SCAN": 3.42, "HISS": 3.55, "r²SCAN": 3.03}, "phonon_energy_meV": {"HSE06": 36, "DD-r²SCAN": 37, "HISS": 38, "r²SCAN": 35}, "Huang_Rhys_factor": {"HSE06": 83.0, "DD-r²SCAN": 89.0, "HISS": 89.0, "r²SCAN": 82.0}}], "electron_capture": {"reaction": "Al_Hf–C_O(-1) + e⁻ → Al_Hf–C_O(-2)", "centre": "repulsive", "energy_released_eV": {"HSE06": 1.94, "DD-r²SCAN": 2.47, "HISS": 2.31, "r²SCAN": 1.79}, "barrier_rests_on_an_extended_curve_in": "HSE06, DD-r²SCAN, HISS and r²SCAN", "Marcus's_barrier_eV": {"HSE06": 0.02}, "absorbed_light_that_frees_the_carrier_eV": {"HSE06": 3.62, "DD-r²SCAN": 4.07, "HISS": 3.94, "r²SCAN": 3.2}, "direct_multiphonon_cross_section_at_300_K_cm²": {"HSE06": 7e-20, "DD-r²SCAN": 3.4e-18, "HISS": 7.9e-20, "r²SCAN": 5.9e-20}, "its_range_among_the_hybrids_in_decades": 1.7, "in_HSE06": {"coupling_eV_per_u½Å": 0.019, "coupling_taken_at": "Al_Hf–C_O(-2)", "Sommerfeld_factor_at_300_K": 0.015, "coefficient_at_300_K_cm³_per_s": 6.1e-13, "cross_section_cm²": {"150 K": 7.8e-23, "450 K": 1.4e-18}, "its_activation_energy_near_300_K_eV": 0.22}}, "hole_capture": {"reaction": "Al_Hf–C_O(-2) + h⁺ → Al_Hf–C_O(-1)", "centre": "attractive", "energy_released_eV": {"HSE06": 3.68, "DD-r²SCAN": 3.86, "HISS": 4.19, "r²SCAN": 2.68}, "barrier_on_the_curves_eV": {"HSE06": "not found, as the level stops moving", "DD-r²SCAN": "not found, as the level stops moving", "HISS": "not found, as the level stops moving", "r²SCAN": "not found, as the level stops moving"}, "Marcus's_barrier_eV": {"HSE06": 0.17}, "emitted_light_eV": {"HSE06": 2.0, "DD-r²SCAN": 2.26, "HISS": 2.55, "r²SCAN": 1.26}, "its_width_at_0_K_eV": {"HSE06": 0.39, "DD-r²SCAN": 0.39, "HISS": 0.39, "r²SCAN": 0.39}, "no_cross_section": "The curves give none."}, "agreement_between_methods": {"the_level_lies": {"in the gap's upper half": "HSE06, DD-r²SCAN, HISS and r²SCAN"}, "the_electron's_capture_is": {"not inverted": "HSE06, DD-r²SCAN, HISS and r²SCAN"}, "the_hole's_capture_is": {"inverted": "HSE06, DD-r²SCAN, HISS and r²SCAN"}, "range_of_λ_among_the_hybrids_as_percent_of_its_mean": 7}, "atoms_in_HSE06": {"orbital_that_takes_the_carrier": "By Löwdin's projections at x = 0.5 and one k-point, which can make like atoms differ, it has 41% on C1 (mostly p), 16% on O1 (mostly p), 12% on Zr1 (mostly d) and 10% on Hf1 (mostly d), and 2% on the half of the atoms that is furthest from the defect.", "bonds_and_near_distances_that_change_most_Å_from_-1_to_-2": ["O1–C1 1.521 → 2.580", "O5–Al1 2.014 → 2.983", "O1–Hf2 2.906 → 2.094", "Zr2–C1 2.477 → 3.095", "O3–Al1 1.895 → 2.202", "Zr1–O8 3.005 → 3.295"], "columns": "atom | place at x = 0, in Å from the defect's middle | move to x = 1, in Å | moments at x = 0 and 1, in μB | Bader charges likewise", "nearest_atoms": ["Al1 | -0.49 -0.73 0.59 | -0.23 0.44 0.07 | 0.00 0.03 | 2.57 2.52", "C1 | 0.49 0.73 -0.59 | 0.36 -0.39 0.24 | 0.00 0.55 | -1.12 -1.74", "O1 | -1.02 0.76 -0.45 | -0.61 0.30 0.14 | 0.00 0.05 | -1.31 -1.48", "O2 | -1.95 -1.57 1.40 | -0.10 0.13 0.02 | 0.00 0.00 | -1.48 -1.49", "O3 | 0.60 -1.92 1.58 | -0.10 0.01 -0.07 | 0.00 0.01 | -1.47 -1.43", "O4 | -0.19 0.35 2.17 | -0.09 0.05 0.15 | 0.00 0.00 | -1.45 -1.48", "O5 | 0.21 -1.93 -0.86 | 0.33 -0.34 -0.30 | 0.00 0.01 | -1.47 -1.35", "Zr1 | 1.42 -0.46 -2.12 | 0.08 -0.12 -0.08 | 0.00 0.07 | 2.56 2.59", "Hf1 | 1.88 2.17 0.28 | 0.03 -0.05 0.01 | 0.00 0.07 | 2.65 2.63", "Zr2 | -0.88 2.03 -2.19 | -0.13 -0.01 0.03 | 0.00 0.03 | 2.68 2.73", "O6 | 0.28 3.33 -1.00 | 0.05 -0.18 0.03 | 0.00 0.03 | -1.37 -1.39", "O7 | -0.16 0.47 -3.22 | -0.03 -0.02 0.14 | 0.00 0.02 | -1.35 -1.36", "O8 | 3.48 1.02 -0.52 | 0.18 0.11 0.10 | 0.00 0.01 | -1.39 -1.38", "Hf2 | -3.44 2.15 0.35 | 0.09 -0.06 -0.06 | 0.00 0.01 | 2.75 2.76"]}, "curves_in_HSE06": {"columns": "x | Q in u½Å | the cell's energy in eV above its own minimum, of Al_Hf–C_O(-1) | of Al_Hf–C_O(-2). Brackets mark a point that the curve leaves out, as one charge's electrons are changing their state there or before it, and a dash one that wasn't obtained.", "points": ["-0.39 | -2.62 | 2.648 | (4.749)", "-0.31 | -2.07 | 1.442 | (3.545)", "-0.22 | -1.47 | 0.622 | (2.727)", "-0.16 | -1.10 | 0.313 | (2.420)", "0.00 | 0.00 | 0.000 | (2.106)", "0.17 | 1.12 | 0.173 | (2.041)", "0.33 | 2.24 | 0.500 | 1.608", "0.50 | 3.35 | 0.807 | 1.052", "0.67 | 4.47 | 1.030 | 0.540", "0.83 | 5.59 | 1.188 | 0.157", "1.00 | 6.71 | 1.392 | 0.000", "1.16 | 7.81 | 1.820 | 0.208", "1.27 | 8.53 | 2.347 | 0.636", "1.38 | 9.29 | 3.235 | 1.445", "1.49 | 10.01 | 4.507 | 2.655"]}, "host_crystal": {"primitive_cell_Å": ["0.0000 5.0511 0.0000", "-0.0077 0.0000 5.0781", "5.2654 0.0000 -0.0080"], "supercell_matrix": [[-2, 1, -1], [1, -2, -1], [-1, -2, 1]], "nearest_image_Å": 12.5, "means_over_directions_in_r²SCAN": {"optical_permittivity": 4.88, "static_permittivity": 23.6, "mean_longitudinal_optical_phonon_meV": 83}, "masses_of_one_band_and_valley_in_HSE06": {"electron": {"density_of_states": 1.8, "harmonic_mean": 1.8}, "hole": {"density_of_states": 2.5, "harmonic_mean": 1.7}}}, "notes_on_the_results": {"notes_with_values_in_HSE06_unless_they_name_another_method": ["Al_Hf–C_O(-1) is never the lowest charge (a negative U), by at least 0.16 eV: 0 and -3 are equal at 3.58 eV from the valence band's edge, though their lowest states and its own aren't all on one kind of site.", "In the search for starts Al_Hf–C_O(-1) had another spin within 0.1 eV, so its spin is undecided.", "In r²SCAN the search's lowest Al_Hf–C_O(-1) had a net spin of 2 μB, but that method's values here are at HSE06's spin.", "At the other charge's structure Al_Hf–C_O(-1) has a lower electronic state than the one whose values are given: by 0.11 eV in HSE06 (net spin 0 μB), 0.24 eV in DD-r²SCAN (net spin 0 μB), 0.16 eV in HISS (net spin 0 μB) and 0.18 eV in r²SCAN (net spin 0 μB).", "This Al_Hf–C_O(-2) lies 0.12 eV above the lowest that was found at that charge, and so is metastable. The level between the two charges' lowest states is at 3.56 eV from the valence band's edge.", "Al_Hf–C_O(-2) is never the lowest charge (a negative U), by at least 0.14 eV: 0 and -3 are equal at 3.58 eV from the valence band's edge, though their lowest states and its own aren't all on one kind of site.", "In HSE06, DD-r²SCAN, HISS and r²SCAN the level stops moving along the line before it reaches the valence band. An excited state, which an extended curve may follow, or other motions could still take it there, so this doesn't show that holes are captured slowly.", "In HSE06, DD-r²SCAN and HISS the carrier changes its orbital on the defect between the minima. The curves keep to one orbital, so barriers beyond that change are less sure.", "In HSE06, DD-r²SCAN, HISS and r²SCAN an atom moves by over 0.6 Å, so one straight vibration describes the change only roughly."]}, "run_times": ["HSE06 relaxation and search for lower electronic states in our DFT code, 4 runs (144 atoms): 30 to 227 s each on one H100.", "HSE06 in our DFT code: both charges' relaxations, the points of both curves, and the searches for lower electronic states (144 atoms): 274 s on one H100.", "HSE06 relaxation of the perfect supercell, and band edges in the primitive cell, in our DFT code (144 atoms): 24 s on one H200.", "HSE06 electron–phonon couplings with the band edges in our DFT code (144 atoms): 107 s on one H100.", "DD-r²SCAN in our DFT code: both charges' relaxations, the points of both curves, and the searches for lower electronic states (144 atoms): 412 s on one H100.", "DD-r²SCAN relaxation of the perfect supercell, and band edges in the primitive cell, in our DFT code (144 atoms): 24 s on one H200.", "HISS in our DFT code: both charges' relaxations, the points of both curves, and the searches for lower electronic states (144 atoms): 477 s on one H100.", "HISS relaxation of the perfect supercell, and band edges in the primitive cell, in our DFT code (144 atoms): 34 s on one H200.", "r²SCAN in our DFT code: both charges' relaxations, the points of both curves, and the searches for lower electronic states (144 atoms): 1,912 s on 32 vCPUs (AMD EPYC 9755).", "r²SCAN relaxation of the perfect supercell, and band edges in the primitive cell, in our DFT code (144 atoms): 17 s on 32 vCPUs (AMD EPYC)."]}